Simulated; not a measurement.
{"material": "amorphous Sc₀.₇Si₀.₃O₁.₆₅ on Si", "family": "amorphous insulators on silicon, germanium and other cubic channels", "design": {"channel": "Si", "host": "Sc", "guest": "Si", "share": 0.3, "nitrogen": 0}, "what": "one cell of amorphous Sc₀.₇Si₀.₃O₁.₆₅", "formula": "Sc28O66Si12", "method": "Quenched from the melt with the learned potential PET-MAD, which also gave the vibrations, and relaxed with its cell in r²SCAN (our DFT code). The gap with vibrations is from one snapshot, so its difference from the gap at rest is noisy. A gap is at Γ. It passes over one filled level for every 20 anions, and up to as many empty ones that are spread over fewer than ten atoms. Our DFT code is version 0.2.0, and VASP is version 6.6.1, in our patched build r10. PET-MAD gives forces in two ways, as the gradient of its energy and by a quicker direct prediction, which needn't agree with it. This cell was quenched with the gradient, and the glasses in the method's own check against measurements with the direct forces. The optical permittivity is from r²SCAN in VASP.", "check_against_measurements": {"summary": "This method failed its check, against internal photoemission from one group on 12 channels and photoemission from seven groups on silicon. Between channels, a change in the insulator's conduction edge over the channel's valence edge was 0.68 eV off (root mean square), where 0.5 was allowed and predicting no change gives 0.70. A change of insulator was 0.69 eV off for electrons, against 0.64, and 0.87 for holes, against 0.92. Without silica, both were about twice as far off as predicting no change. Against internal photoemission, the conduction edges of insulators other than silica lay 0.5 eV too low on silicon, on average, and 0.5 eV too high on germanium. Barriers for holes were 0.7 eV too high on average, and Al₂O₃'s and HfO₂'s on silicon 0.9 to 2.3 eV too high. Nine of the alloy channels weren't compared, SiGe among them. The channel's gap, which the barrier for electrons subtracts, is unchecked, as are the density, the permittivity and the bonds.", "properties": {}}, "caveats": ["By our own rule, a cell is partly crystallised if its cations' strongest Bragg peak is over half a perfect crystal's. Glassy ones have 0.15 to 0.4 of it, and some lie between.", "The hybrid's gaps of these glasses can miss those of real films by about 2 eV either way. Silica's is 9.9 eV against a measured 8.9 (Afanas'ev and Stesmans, 2000)."], "quench_ps": 13.8, "partly_crystallised": false, "density_g_cm3": 2.948, "optical_permittivity_zz": 3.109, "gap_ev": {"r2scan": 4.629, "hse06": 5.915, "dielectric_dependent_pbe0": 7.403, "dielectric_dependent_pbe0_with_vibrations": 7.048}, "cations": {"Sc": {"anions_around": 5.607, "median_bond_angstrom": 2.086}, "Si": {"anions_around": 4.0, "median_bond_angstrom": 1.632}}, "largest_force_left_ev_angstrom": 0.064, "structure_from_learned_potential": {"lattice_angstrom": [[11.417, 0.0, 0.0], [0.0, 11.417, 0.0], [0.0, 0.0, 11.417]], "sites_fractional": [["Si", 0.1541, 0.4248, 0.4215], ["Sc", 0.1041, 0.1964, 0.5218], ["Sc", 0.6498, 0.9514, 0.5468], ["Si", 0.5724, 0.215, 0.01], ["O", 0.449, 0.6815, 0.3832], ["Si", 0.2573, 0.3338, 0.7266], ["Si", 0.8854, 0.1218, 0.2188], ["Sc", 0.9941, 0.5567, 0.0365], ["O", 0.9257, 0.0412, 0.3302], ["O", 0.373, 0.0742, 0.2791], ["O", 0.9161, 0.4517, 0.6514], ["Si", 0.3034, 0.0372, 0.3955], ["O", 0.5189, 0.6981, 0.6494], ["Si", 0.6577, 0.6657, 0.654], ["O", 0.1552, 0.8638, 0.978], ["O", 0.3457, 0.9982, 0.8352], ["O", 0.9326, 0.9619, 0.9509], ["O", 0.2973, 0.8468, 0.6649], ["O", 0.1141, 0.5132, 0.5326], ["Sc", 0.8543, 0.5207, 0.7973], ["O", 0.9103, 0.5667, 0.4329], ["Sc", 0.8683, 0.1097, 0.6964], ["O", 0.7011, 0.8352, 0.0017], ["O", 0.9487, 0.4084, 0.9394], ["O", 0.8321, 0.2403, 0.2786], ["Si", 0.4203, 0.7795, 0.1011], ["Sc", 0.9332, 0.6779, 0.2718], ["Sc", 0.1508, 0.7721, 0.1346], ["O", 0.3108, 0.8973, 0.4175], ["Sc", 0.7879, 0.1777, 0.456], ["Sc", 0.605, 0.6774, 0.3224], ["O", 0.1258, 0.2989, 0.6823], ["O", 0.9253, 0.5166, 0.1986], ["O", 0.9006, 0.2044, 0.8356], ["O", 0.4918, 0.9475, 0.5975], ["O", 0.3196, 0.7344, 0.1898], ["Sc", 0.4197, 0.7992, 0.5239], ["O", 0.362, 0.1167, 0.5003], ["O", 0.3366, 0.2134, 0.7121], ["Sc", 0.3159, 0.1559, 0.9025], ["Sc", 0.167, 0.7108, 0.6348], ["O", 0.1, 0.8427, 0.7642], ["O", 0.6369, 0.3407, 0.0376], ["O", 0.6749, 0.5128, 0.3377], ["Sc", 0.2893, 0.5549, 0.9272], ["Sc", 0.9959, 0.8047, 0.9198], ["O", 0.6399, 0.8252, 0.4083], ["Sc", 0.7616, 0.9148, 0.3074], ["O", 0.4516, 0.5261, 0.853], ["O", 0.2917, 0.089, 0.0659], ["Sc", 0.2788, 0.8376, 0.849], ["O", 0.7326, 0.785, 0.621], ["O", 0.9832, 0.6631, 0.6285], ["O", 0.3354, 0.4214, 0.6467], ["O", 0.1644, 0.5928, 0.0385], ["Si", 0.6545, 0.4505, 0.4648], ["Sc", 0.0525, 0.2901, 0.8504], ["O", 0.6992, 0.6131, 0.7774], ["O", 0.7023, 0.5964, 0.0222], ["O", 0.6721, 0.5618, 0.5557], ["O", 0.9285, 0.9447, 0.6634], ["O", 0.0812, 0.8536, 0.5374], ["O", 0.1372, 0.1574, 0.9131], ["Sc", 0.6114, 0.4895, 0.9183], ["O", 0.4662, 0.239, 0.9228], ["Sc", 0.0943, 0.0395, 0.0417], ["Sc", 0.3952, 0.5802, 0.69], ["O", 0.2204, 0.5027, 0.3272], ["O", 0.253, 0.6443, 0.781], ["O", 0.7334, 0.3972, 0.8376], ["O", 0.5465, 0.7171, 0.139], ["O", 0.1635, 0.072, 0.3996], ["Sc", 0.0652, 0.922, 0.3527], ["O", 0.1115, 0.9394, 0.1893], ["Sc", 0.8972, 0.7954, 0.5564], ["Sc", 0.3431, 0.0211, 0.6608], ["O", 0.8966, 0.8231, 0.3847], ["Sc", 0.3975, 0.2895, 0.5337], ["O", 0.2993, 0.658, 0.5402], ["Sc", 0.771, 0.9916, 0.0001], ["O", 0.3774, 0.7402, 0.9708], ["O", 0.9475, 0.6409, 0.8844], ["O", 0.7534, 0.7396, 0.2098], ["Sc", 0.8733, 0.4118, 0.3283], ["O", 0.4422, 0.919, 0.1153], ["O", 0.9369, 0.1723, 0.5517], ["Si", 0.073, 0.9345, 0.6569], ["O", 0.2342, 0.3817, 0.8596], ["O", 0.9797, 0.7302, 0.0999], ["O", 0.1459, 0.0534, 0.6465], ["O", 0.5203, 0.1348, 0.1175], ["Si", 0.6852, 0.7215, 0.0818], ["O", 0.6932, 0.043, 0.4017], ["O", 0.2378, 0.3164, 0.4646], ["Sc", 0.276, 0.6624, 0.352], ["O", 0.1055, 0.735, 0.3092], ["O", 0.7209, 0.1, 0.6181], ["Sc", 0.8018, 0.2942, 0.9519], ["O", 0.9704, 0.1511, 0.1111], ["O", 0.7596, 0.3539, 0.4696], ["O", 0.6874, 0.1424, 0.9555], ["Si", 0.4048, 0.0544, 0.1436], ["O", 0.0334, 0.3521, 0.3953], ["O", 0.5318, 0.3839, 0.4892], ["Si", 0.9743, 0.5371, 0.5576], ["O", 0.7811, 0.0316, 0.1675]]}, "structure_after_r2scan": {"lattice_angstrom": [[11.478, -0.056, 0.129], [-0.056, 11.162, -0.073], [0.129, -0.073, 11.662]], "sites_fractional": [["Si", 0.1527, 0.4303, 0.4238], ["Sc", 0.1111, 0.1899, 0.5302], ["Sc", 0.651, 0.9511, 0.5437], ["Si", 0.5687, 0.2204, 0.01], ["O", 0.4471, 0.6812, 0.38], ["Si", 0.2565, 0.3298, 0.7299], ["Si", 0.8891, 0.1278, 0.2187], ["Sc", 0.9911, 0.5515, 0.0373], ["O", 0.925, 0.049, 0.3302], ["O", 0.3674, 0.071, 0.2781], ["O", 0.9159, 0.4365, 0.6485], ["Si", 0.3019, 0.0314, 0.3952], ["O", 0.5216, 0.6985, 0.6466], ["Si", 0.6594, 0.6686, 0.6546], ["O", 0.1569, 0.8609, 0.9772], ["O", 0.3462, 0.9954, 0.8326], ["O", 0.9396, 0.9625, 0.959], ["O", 0.2977, 0.8421, 0.6647], ["O", 0.1132, 0.5203, 0.5366], ["Sc", 0.8573, 0.5306, 0.7867], ["O", 0.9102, 0.5807, 0.4461], ["Sc", 0.8701, 0.1057, 0.6917], ["O", 0.7022, 0.8421, 0.0027], ["O", 0.9482, 0.4012, 0.9422], ["O", 0.834, 0.2474, 0.2784], ["Si", 0.4196, 0.7812, 0.0983], ["Sc", 0.9318, 0.6842, 0.265], ["Sc", 0.152, 0.7685, 0.1309], ["O", 0.3106, 0.8884, 0.4164], ["Sc", 0.7997, 0.1756, 0.4539], ["Sc", 0.6013, 0.6785, 0.3158], ["O", 0.1262, 0.2947, 0.6878], ["O", 0.9232, 0.518, 0.2021], ["O", 0.8962, 0.1949, 0.8367], ["O", 0.4912, 0.9498, 0.5922], ["O", 0.3195, 0.7368, 0.1886], ["Sc", 0.4224, 0.7955, 0.5234], ["O", 0.3555, 0.1146, 0.499], ["O", 0.3353, 0.2087, 0.713], ["Sc", 0.3161, 0.1546, 0.9028], ["Sc", 0.1671, 0.6985, 0.6374], ["O", 0.1, 0.8376, 0.7639], ["O", 0.632, 0.3514, 0.0285], ["O", 0.6785, 0.5193, 0.3488], ["Sc", 0.2907, 0.5528, 0.9271], ["Sc", 0.9993, 0.804, 0.9204], ["O", 0.6378, 0.8244, 0.4057], ["Sc", 0.7612, 0.9181, 0.3063], ["O", 0.453, 0.5276, 0.848], ["O", 0.2906, 0.0936, 0.0666], ["Sc", 0.2778, 0.8337, 0.8471], ["O", 0.7339, 0.7875, 0.613], ["O", 0.9726, 0.654, 0.6469], ["O", 0.3321, 0.419, 0.648], ["O", 0.1618, 0.5903, 0.0356], ["Si", 0.6558, 0.4511, 0.4705], ["Sc", 0.0491, 0.2816, 0.853], ["O", 0.7005, 0.6261, 0.7787], ["O", 0.7051, 0.6, 0.0202], ["O", 0.6795, 0.5536, 0.5693], ["O", 0.9279, 0.9353, 0.6614], ["O", 0.0808, 0.8373, 0.5387], ["O", 0.1383, 0.1516, 0.9121], ["Sc", 0.6137, 0.4999, 0.9102], ["O", 0.4676, 0.2355, 0.9204], ["Sc", 0.0965, 0.0393, 0.044], ["Sc", 0.3974, 0.5788, 0.691], ["O", 0.2201, 0.5096, 0.3316], ["O", 0.2542, 0.6404, 0.783], ["O", 0.7375, 0.4055, 0.832], ["O", 0.5449, 0.7197, 0.1349], ["O", 0.1629, 0.066, 0.4018], ["Sc", 0.0613, 0.9224, 0.3483], ["O", 0.1113, 0.9395, 0.1889], ["Sc", 0.8989, 0.7777, 0.5464], ["Sc", 0.3423, 0.0186, 0.661], ["O", 0.8947, 0.8272, 0.3814], ["Sc", 0.3933, 0.2917, 0.5306], ["O", 0.303, 0.6531, 0.5428], ["Sc", 0.778, 0.9984, 0.0028], ["O", 0.3757, 0.7381, 0.9722], ["O", 0.9479, 0.6367, 0.8901], ["O", 0.7502, 0.7449, 0.2057], ["Sc", 0.8728, 0.4177, 0.3332], ["O", 0.4421, 0.9242, 0.1098], ["O", 0.9446, 0.1682, 0.551], ["Si", 0.0705, 0.9237, 0.6553], ["O", 0.2361, 0.3782, 0.8611], ["O", 0.98, 0.7302, 0.0999], ["O", 0.1454, 0.0453, 0.6441], ["O", 0.5127, 0.1496, 0.1213], ["Si", 0.6847, 0.7267, 0.0807], ["O", 0.6947, 0.0464, 0.4022], ["O", 0.2337, 0.3196, 0.466], ["Sc", 0.275, 0.6751, 0.3532], ["O", 0.1024, 0.7366, 0.3029], ["O", 0.7274, 0.0985, 0.6134], ["Sc", 0.7966, 0.2994, 0.9444], ["O", 0.9786, 0.1552, 0.1158], ["O", 0.7586, 0.352, 0.4696], ["O", 0.6845, 0.1443, 0.9622], ["Si", 0.4008, 0.0603, 0.1434], ["O", 0.0292, 0.3638, 0.3982], ["O", 0.5297, 0.3877, 0.4914], ["Si", 0.9715, 0.5319, 0.5627], ["O", 0.7858, 0.0352, 0.1686]]}, "run_times": ["r²SCAN and HSE06 on the channel's crystal in our DFT code (8 atoms): 26 s on 16 vCPUs (Intel Xeon).", "melt and quench of the insulator on the channel with PET-MAD, 10 runs (226 atoms): 924 to 1,342 s each on 16 vCPUs (AMD EPYC).", "r²SCAN relaxation of the stack in our DFT code, 10 runs (226 atoms): 119 to 184 s each on 16 vCPUs (AMD EPYC, Intel Xeon).", "melt, quench and vibrations of the glass with PET-MAD, on its energy's gradient, 6 runs (106 atoms): 4,862 to 5,026 s each on 4 vCPUs (AMD EPYC).", "r²SCAN relaxation of the glass in our DFT code, 6 runs (106 atoms): 108 to 220 s each on 16 vCPUs (AMD EPYC, Intel Xeon).", "levels of the glass in our DFT code, once with HSE06 and twice with dielectric-dependent PBE0, 6 runs (106 atoms): 182 to 493 s each on 16 vCPUs (AMD EPYC, Intel Xeon)."]}